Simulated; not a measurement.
{"formula": "Se", "space_group": "P3_221", "property": "relaxed structure and ground state", "method": {"name": "LDA", "program": "dft", "in_general": "The crystal is relaxed with density functional theory in a plane-wave PAW code, using LDA, the local density approximation, with spin. DFT starts from a learned potential's guess (PET-MAD or PET-OMat) where that lies near the starting structure, and from the starting structure too where the guess goes far. A few collinear magnetic orders are tried wherever a moment survives, and the relaxation keeps the starting symmetry unless such an order lowers it. All this is at 0 K, for perfectly ordered crystals, without zero-point energy, spin–orbit coupling, a Hubbard U or long-range dispersion forces."}, "structure": {"cell": {"a": 3.945, "c": 5.121}, "sites": [["Se", "3a", 0.2555, 0, "2/3"]], "relaxed_in": "LDA", "starting_structure": "a measured one from the Crystallography Open Database", "before_relaxation": {"space_group": "P3_221", "cell": {"a": 4.355, "c": 4.949}, "sites": [["Se", "3a", 0.217, 0, "2/3"]]}}, "values": {"volume_Å3_per_atom": 23.01, "density_g_per_cm3": 5.7, "formation_energy_eV_per_atom": 0.0, "band_gap_eV": 0.24, "least_direct_gap_eV": 0.27, "magnetic_order": "none"}, "measured": ["Measured at an unlisted temperature: a = 4.355 Å and c = 4.949 Å (Wyckoff, Crystal Structures, volume 1, 1963; COD 9008579). The relaxed volume is 15.1% smaller. In the measured cell, the relaxed fractional coordinates put every atom within 0.17 Å of its measured place."], "notes_on_the_results": {"notes": ["Relaxed Se: space group P3_221, 3 atoms in the primitive cell, 23.01 Å³ per atom, 5.70 g/cm³", "Neighbours: Se has 2 Se at 2.44 Å (103° apart).", "The strongest bonds, judged by their lengths, form chains, and the shortest contact between those is Se–Se at 3.10 Å.", "Formation energy: 0.000 eV per atom, from trigonal Se (space group P3_121).", "Magnetism: no moments survive from a start with parallel spins.", "Band gap (LDA): 0.24 eV, indirect, from a point near k = (0.33, 0.33, 0.47) to H. At their nearest, the two edges' k-points lie 0.04 Å⁻¹ apart. The least direct gap is 0.27 eV, at a point near k = (0.33, 0.33, 0.48). Here k is in the reciprocal axes of the conventional cell."]}, "run_times": {"this_calculation": ["LDA single point (3 atoms, 5×5×5 k-mesh, spin-polarised): 4 s on 4 vCPUs (Intel Xeon).", "LDA relaxation, 3 runs (3 atoms): from 11 s (288 k-points, 5 steps) to 28 s (800 k-points, 6 steps) on 4 vCPUs (Intel Xeon), summing to 56 s.", "LDA single point with band energies, 4 runs (3 atoms, 384 k-points): from 4 s (bands at 40 k-points) to 9 s (bands at 197 k-points) on 4 vCPUs (Intel Xeon), summing to 21 s.", "Together these used 5.4 vCPU-minutes."]}}